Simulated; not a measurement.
{"material": "amorphous Nb₀.₉Hf₀.₁O₂.₄₅ on 4H-SiC", "family": "amorphous insulators on GaN and silicon carbide", "design": {"channel": "4H-SiC", "host": "Nb", "guest": "Hf", "share": 0.1, "nitrogen": 0}, "what": "one periodic stack of amorphous Nb₀.₉Hf₀.₁O₂.₄₅ and 4H-SiC(0001), with two interfaces", "formula": "Hf3Nb24C120H24O78Si120", "method": "Quenched from the melt with the learned potential PET-MAD, and partly relaxed in r²SCAN with the channel's inner planes held. The barriers use this stack's line-up, HSE06 edges for the channel, and dielectric-dependent PBE0 edges for the vibrating glass. The channel is two mirrored halves, whose backs are capped with hydrogen and face each other across a gap.", "check_against_measurements": {"summary": "Barriers for holes were compared with 18 photoemission values from three groups, mostly of simple oxides on GaN. A change of insulator within one group's values was 0.63 eV off, against 1.03 eV for predicting no change, but among the metal oxides alone it was hardly better than predicting no change. Barriers for electrons failed the same check (1.6 eV off, no better than no change), and oxynitrides, the interface's own dipole and the other properties are unchecked.", "properties": {"barrier for holes": {"bar": "missed, with an error in a change of 0.63 eV, where 0.5 was allowed and predicting no change gives 1.03", "least_change_taken_as_resolved": "0.65 eV"}}, "failed": {"barrier for electrons": "an error in a change of 1.63 eV, against a bar of 0.50 and 1.60 for predicting no change"}}, "known_limit": "Against 12 measured cases on GaN and SiC, ten of this method's conduction edges were within about 0.8 eV, as often high as low. MgO's was about 3 eV too low, and that of an oxide of Al and Ti 1.5 eV too high. So a change in the barrier for electrons between insulators was no better than predicting none.", "caveats": ["By our own rule, a cell is partly crystallised if its cations' strongest Bragg peak is over half a perfect crystal's. Glassy ones have 0.15 to 0.4 of it, and some lie between.", "The hybrid's gaps of these glasses can miss those of real films by about 2 eV either way. Silica's is 9.9 eV against a measured 8.9 (Afanas'ev and Stesmans, 2000), and MgO's barriers on GaN are 2.3 eV for holes and 0.1 for electrons, against a measured 1.2 and 2.8 (Supardan and colleagues, 2019)."], "quench_ps": 13.8, "partly_crystallised": false, "strongest_bragg_peak_of_the_cations": 0.412, "barriers_ev": {"electrons": 0.047, "holes": 2.17}, "r2scan_gap_at_one_k_point_ev": 1.883, "largest_force_left_ev_angstrom": 0.089, "structure_from_learned_potential": {"lattice_angstrom": [[9.228, 5.328, 0.0], [-9.228, 5.328, 0.0], [0.0, 0.0, 50.076]], "sites_fractional": [["Si", 0.0007, 0.5014, 0.5471], ["Si", 0.1666, 0.8406, 0.5479], ["Si", 0.9909, 0.9988, 0.5492], ["Si", 0.1678, 0.3376, 0.5473], ["Si", 0.3302, 0.6675, 0.5463], ["Si", 0.3373, 0.169, 0.5469], ["Si", 0.5016, 0.5028, 0.546], ["Si", 0.6627, 0.8342, 0.5467], ["Si", 0.4959, 0.9998, 0.5476], ["Si", 0.6681, 0.3382, 0.5477], ["Si", 0.8316, 0.668, 0.5465], ["Si", 0.8319, 0.1746, 0.5493], ["C", 0.1648, 0.6709, 0.5351], ["C", 0.3328, 0.0014, 0.534], ["C", 0.1644, 0.1661, 0.5367], ["C", 0.3338, 0.5023, 0.5343], ["C", 0.4972, 0.8344, 0.5345], ["C", 0.5016, 0.3361, 0.5343], ["C", 0.6668, 0.6703, 0.5339], ["C", 0.8296, 0.0048, 0.5357], ["C", 0.6641, 0.1687, 0.5359], ["C", 0.8344, 0.5021, 0.5345], ["C", 0.9983, 0.8366, 0.5355], ["C", 0.9997, 0.3344, 0.5347], ["Si", 0.1661, 0.6676, 0.4972], ["Si", 0.3333, 0.0, 0.4968], ["Si", 0.1657, 0.166, 0.4978], ["Si", 0.3333, 0.5003, 0.4968], ["Si", 0.4995, 0.8336, 0.4969], ["Si", 0.5005, 0.3335, 0.4969], ["Si", 0.6668, 0.6674, 0.4966], ["Si", 0.8329, 0.0014, 0.4976], ["Si", 0.6662, 0.167, 0.4976], ["Si", 0.8335, 0.5002, 0.497], ["Si", 0.9999, 0.8342, 0.4974], ["Si", 0.9995, 0.333, 0.4972], ["C", 0.1667, 0.5, 0.4845], ["C", 0.3333, 0.8333, 0.4845], ["C", 0.1667, 1.0, 0.4845], ["C", 0.3333, 0.3333, 0.4845], ["C", 0.5, 0.6667, 0.4845], ["C", 0.5, 0.1667, 0.4845], ["C", 0.6667, 0.5, 0.4845], ["C", 0.8333, 0.8333, 0.4845], ["C", 0.6667, 1.0, 0.4845], ["C", 0.8333, 0.3333, 0.4845], ["C", 0.0, 0.6667, 0.4845], ["C", 0.0, 0.1667, 0.4845], ["Si", 0.1667, 0.5, 0.4467], ["Si", 0.3333, 0.8333, 0.4467], ["Si", 0.1667, 1.0, 0.4467], ["Si", 0.3333, 0.3333, 0.4467], ["Si", 0.5, 0.6667, 0.4467], ["Si", 0.5, 0.1667, 0.4467], ["Si", 0.6667, 0.5, 0.4467], ["Si", 0.8333, 0.8333, 0.4467], ["Si", 0.6667, 1.0, 0.4467], ["Si", 0.8333, 0.3333, 0.4467], ["Si", 0.0, 0.6667, 0.4467], ["Si", 0.0, 0.1667, 0.4467], ["C", 0.1667, 0.6667, 0.4341], ["C", 0.3333, 0.0, 0.4341], ["C", 0.1667, 0.1667, 0.4341], ["C", 0.3333, 0.5, 0.4341], ["C", 0.5, 0.8333, 0.4341], ["C", 0.5, 0.3333, 0.4341], ["C", 0.6667, 0.6667, 0.4341], ["C", 0.8333, 0.0, 0.4341], ["C", 0.6667, 0.1667, 0.4341], ["C", 0.8333, 0.5, 0.4341], ["C", 0.0, 0.8333, 0.4341], ["C", 0.0, 0.3333, 0.4341], ["Si", 0.1667, 0.6667, 0.3964], ["Si", 0.3333, 0.0, 0.3964], ["Si", 0.1667, 0.1667, 0.3964], ["Si", 0.3333, 0.5, 0.3964], ["Si", 0.5, 0.8333, 0.3964], ["Si", 0.5, 0.3333, 0.3964], ["Si", 0.6667, 0.6667, 0.3964], ["Si", 0.8333, 0.0, 0.3964], ["Si", 0.6667, 0.1667, 0.3964], ["Si", 0.8333, 0.5, 0.3964], ["Si", 0.0, 0.8333, 0.3964], ["Si", 0.0, 0.3333, 0.3964], ["C", 1.0, 0.5, 0.3839], ["C", 0.1667, 0.8333, 0.3839], ["C", 0.0, 0.0, 0.3839], ["C", 0.1667, 0.3333, 0.3839], ["C", 0.3333, 0.6667, 0.3839], ["C", 0.3333, 0.1667, 0.3839], ["C", 0.5, 0.5, 0.3839], ["C", 0.6667, 0.8333, 0.3839], ["C", 0.5, 1.0, 0.3839], ["C", 0.6667, 0.3333, 0.3839], ["C", 0.8333, 0.6667, 0.3839], ["C", 0.8333, 0.1667, 0.3839], ["Si", 1.0, 0.5, 0.3461], ["Si", 0.1667, 0.8333, 0.3461], ["Si", 0.0, 0.0, 0.3461], ["Si", 0.1667, 0.3333, 0.3461], ["Si", 0.3333, 0.6667, 0.3461], ["Si", 0.3333, 0.1667, 0.3461], ["Si", 0.5, 0.5, 0.3461], ["Si", 0.6667, 0.8333, 0.3461], ["Si", 0.5, 1.0, 0.3461], ["Si", 0.6667, 0.3333, 0.3461], ["Si", 0.8333, 0.6667, 0.3461], ["Si", 0.8333, 0.1667, 0.3461], ["C", 0.1667, 0.6667, 0.3335], ["C", 0.3333, 0.0, 0.3335], ["C", 0.1667, 0.1667, 0.3335], ["C", 0.3333, 0.5, 0.3335], ["C", 0.5, 0.8333, 0.3335], ["C", 0.5, 0.3333, 0.3335], ["C", 0.6667, 0.6667, 0.3335], ["C", 0.8333, 0.0, 0.3335], ["C", 0.6667, 0.1667, 0.3335], ["C", 0.8333, 0.5, 0.3335], ["C", 0.0, 0.8333, 0.3335], ["C", 0.0, 0.3333, 0.3335], ["H", 0.1667, 0.6667, 0.3122], ["H", 0.3333, 0.0, 0.3122], ["H", 0.1667, 0.1667, 0.3122], ["H", 0.3333, 0.5, 0.3122], ["H", 0.5, 0.8333, 0.3122], ["H", 0.5, 0.3333, 0.3122], ["H", 0.6667, 0.6667, 0.3122], ["H", 0.8333, 0.0, 0.3122], ["H", 0.6667, 0.1667, 0.3122], ["H", 0.8333, 0.5, 0.3122], ["H", 0.0, 0.8333, 0.3122], ["H", 0.0, 0.3333, 0.3122], ["Si", 0.0026, 0.5085, 0.9999], ["Si", 0.1679, 0.8358, 0.9991], ["Si", 0.0032, 0.0074, 0.9983], ["Si", 0.1662, 0.3366, 0.9993], ["Si", 0.3402, 0.671, 0.9974], ["Si", 0.3325, 0.1699, 0.001], ["Si", 0.5006, 0.5008, 0.9999], ["Si", 0.6703, 0.8389, 0.0074], ["Si", 0.504, 0.0112, 0.9993], ["Si", 0.6678, 0.3384, 0.9999], ["Si", 0.8359, 0.6703, 0.9999], ["Si", 0.835, 0.1741, 0.0002], ["C", 0.174, 0.672, 0.0119], ["C", 0.3343, 0.0026, 0.0123], ["C", 0.1668, 0.17, 0.0126], ["C", 0.3353, 0.5039, 0.0115], ["C", 0.5025, 0.8404, 0.0116], ["C", 0.5003, 0.3358, 0.0131], ["C", 0.668, 0.6697, 0.0127], ["C", 0.837, 0.0057, 0.0128], ["C", 0.6686, 0.1723, 0.0128], ["C", 0.8336, 0.504, 0.0129], ["C", 0.0012, 0.8386, 0.0116], ["C", 0.0015, 0.3396, 0.0125], ["Si", 0.1682, 0.6672, 0.0497], ["Si", 0.3333, 0.0003, 0.05], ["Si", 0.1667, 0.167, 0.0501], ["Si", 0.3328, 0.5002, 0.0496], ["Si", 0.4991, 0.8345, 0.0505], ["Si", 0.4997, 0.3335, 0.0504], ["Si", 0.667, 0.6663, 0.051], ["Si", 0.8349, 0.0016, 0.051], ["Si", 0.667, 0.1683, 0.0502], ["Si", 0.8336, 0.5004, 0.0502], ["Si", 0.0008, 0.8345, 0.0497], ["Si", 0.0003, 0.335, 0.05], ["C", 0.1667, 0.5, 0.0627], ["C", 0.3333, 0.8333, 0.0627], ["C", 0.1667, 1.0, 0.0627], ["C", 0.3333, 0.3333, 0.0627], ["C", 0.5, 0.6667, 0.0627], ["C", 0.5, 0.1667, 0.0627], ["C", 0.6667, 0.5, 0.0627], ["C", 0.8333, 0.8333, 0.0627], ["C", 0.6667, 1.0, 0.0627], ["C", 0.8333, 0.3333, 0.0627], ["C", 0.0, 0.6667, 0.0627], ["C", 0.0, 0.1667, 0.0627], ["Si", 0.1667, 0.5, 0.1006], ["Si", 0.3333, 0.8333, 0.1006], ["Si", 0.1667, 1.0, 0.1006], ["Si", 0.3333, 0.3333, 0.1006], ["Si", 0.5, 0.6667, 0.1006], ["Si", 0.5, 0.1667, 0.1006], ["Si", 0.6667, 0.5, 0.1006], ["Si", 0.8333, 0.8333, 0.1006], ["Si", 0.6667, 1.0, 0.1006], ["Si", 0.8333, 0.3333, 0.1006], ["Si", 0.0, 0.6667, 0.1006], ["Si", 0.0, 0.1667, 0.1006], ["C", 0.1667, 0.6667, 0.1132], ["C", 0.3333, 0.0, 0.1132], ["C", 0.1667, 0.1667, 0.1132], ["C", 0.3333, 0.5, 0.1132], ["C", 0.5, 0.8333, 0.1132], ["C", 0.5, 0.3333, 0.1132], ["C", 0.6667, 0.6667, 0.1132], ["C", 0.8333, 0.0, 0.1132], ["C", 0.6667, 0.1667, 0.1132], ["C", 0.8333, 0.5, 0.1132], ["C", 0.0, 0.8333, 0.1132], ["C", 0.0, 0.3333, 0.1132], ["Si", 0.1667, 0.6667, 0.1509], ["Si", 0.3333, 0.0, 0.1509], ["Si", 0.1667, 0.1667, 0.1509], ["Si", 0.3333, 0.5, 0.1509], ["Si", 0.5, 0.8333, 0.1509], ["Si", 0.5, 0.3333, 0.1509], ["Si", 0.6667, 0.6667, 0.1509], ["Si", 0.8333, 0.0, 0.1509], ["Si", 0.6667, 0.1667, 0.1509], ["Si", 0.8333, 0.5, 0.1509], ["Si", 0.0, 0.8333, 0.1509], ["Si", 0.0, 0.3333, 0.1509], ["C", 1.0, 0.5, 0.1633], ["C", 0.1667, 0.8333, 0.1633], ["C", 0.0, 0.0, 0.1633], ["C", 0.1667, 0.3333, 0.1633], ["C", 0.3333, 0.6667, 0.1633], ["C", 0.3333, 0.1667, 0.1633], ["C", 0.5, 0.5, 0.1633], ["C", 0.6667, 0.8333, 0.1633], ["C", 0.5, 1.0, 0.1633], ["C", 0.6667, 0.3333, 0.1633], ["C", 0.8333, 0.6667, 0.1633], ["C", 0.8333, 0.1667, 0.1633], ["Si", 1.0, 0.5, 0.2011], ["Si", 0.1667, 0.8333, 0.2011], ["Si", 0.0, 0.0, 0.2011], ["Si", 0.1667, 0.3333, 0.2011], ["Si", 0.3333, 0.6667, 0.2011], ["Si", 0.3333, 0.1667, 0.2011], ["Si", 0.5, 0.5, 0.2011], ["Si", 0.6667, 0.8333, 0.2011], ["Si", 0.5, 1.0, 0.2011], ["Si", 0.6667, 0.3333, 0.2011], ["Si", 0.8333, 0.6667, 0.2011], ["Si", 0.8333, 0.1667, 0.2011], ["C", 0.1667, 0.6667, 0.2137], ["C", 0.3333, 0.0, 0.2137], ["C", 0.1667, 0.1667, 0.2137], ["C", 0.3333, 0.5, 0.2137], ["C", 0.5, 0.8333, 0.2137], ["C", 0.5, 0.3333, 0.2137], ["C", 0.6667, 0.6667, 0.2137], ["C", 0.8333, 0.0, 0.2137], ["C", 0.6667, 0.1667, 0.2137], ["C", 0.8333, 0.5, 0.2137], ["C", 0.0, 0.8333, 0.2137], ["C", 0.0, 0.3333, 0.2137], ["H", 0.1667, 0.6667, 0.2351], ["H", 0.3333, 0.0, 0.2351], ["H", 0.1667, 0.1667, 0.2351], ["H", 0.3333, 0.5, 0.2351], ["H", 0.5, 0.8333, 0.2351], ["H", 0.5, 0.3333, 0.2351], ["H", 0.6667, 0.6667, 0.2351], ["H", 0.8333, 0.0, 0.2351], ["H", 0.6667, 0.1667, 0.2351], ["H", 0.8333, 0.5, 0.2351], ["H", 0.0, 0.8333, 0.2351], ["H", 0.0, 0.3333, 0.2351], ["O", 0.4398, 0.1434, 0.8332], ["O", 0.1573, 0.8291, 0.9668], ["Nb", 0.669, 0.5208, 0.9409], ["O", 0.629, 0.6543, 0.9248], ["Nb", 0.808, 0.891, 0.6105], ["Hf", 0.4436, 0.2958, 0.8564], ["O", 0.871, 0.6121, 0.8685], ["Nb", 0.4339, 0.9686, 0.8381], ["O", 0.8187, 0.2444, 0.6384], ["O", 0.5048, 0.5226, 0.7539], ["O", 0.0485, 0.9162, 0.8644], ["Nb", 0.3169, 0.0124, 0.6054], ["O", 0.5499, 0.877, 0.9088], ["O", 0.6025, 0.4468, 0.8216], ["O", 0.3262, 0.5442, 0.9068], ["O", 0.3422, 0.8745, 0.6242], ["O", 0.6509, 0.0462, 0.7599], ["O", 0.8119, 0.3779, 0.8312], ["O", 0.6722, 0.9309, 0.625], ["O", 0.6878, 0.36, 0.5807], ["Nb", 0.4221, 0.2573, 0.647], ["O", 0.5213, 0.5091, 0.968], ["O", 0.6261, 0.3593, 0.8744], ["O", 0.7221, 0.7004, 0.6233], ["O", 0.8685, 0.3706, 0.775], ["O", 0.3252, 0.6645, 0.5792], ["O", 0.6455, 0.1023, 0.6824], ["O", 0.374, 0.0366, 0.9169], ["O", 0.5368, 0.3381, 0.925], ["Hf", 0.4658, 0.694, 0.9292], ["O", 0.3871, 0.4421, 0.8451], ["O", 0.7786, 0.5789, 0.7769], ["Hf", 0.4765, 0.8215, 0.6068], ["O", 0.9748, 0.3556, 0.9318], ["O", 0.8274, 0.6628, 0.9675], ["O", 0.0068, 0.4933, 0.5798], ["O", 0.9501, 0.9836, 0.6368], ["O", 0.6507, 0.3305, 0.7295], ["Nb", 0.6649, 0.5254, 0.6037], ["O", 0.954, 0.9798, 0.5815], ["O", 0.5067, 0.0333, 0.9669], ["O", 0.1786, 0.8696, 0.5805], ["O", 0.2907, 0.1572, 0.8804], ["O", 0.1162, 0.257, 0.9118], ["O", 0.3339, 0.1654, 0.9678], ["O", 0.8311, 0.2009, 0.5821], ["O", 0.8387, 0.4316, 0.683], ["O", 0.4852, 0.4184, 0.6268], ["O", 0.8384, 0.1678, 0.9684], ["O", 0.8442, 0.5574, 0.9237], ["Nb", 0.8505, 0.3547, 0.6081], ["O", 0.7452, 0.6301, 0.7153], ["O", 0.1524, 0.3242, 0.9674], ["Nb", 0.4665, 0.1597, 0.9442], ["O", 0.2556, 0.2042, 0.6725], ["O", 0.6489, 0.8292, 0.5795], ["Nb", 0.6854, 0.6451, 0.7523], ["O", 0.0227, 0.4552, 0.876], ["Nb", 0.7309, 0.4104, 0.7976], ["Nb", 0.7439, 0.2393, 0.7501], ["O", 0.9708, 0.1782, 0.6763], ["Nb", 0.0346, 0.6792, 0.9403], ["O", 0.8529, 0.254, 0.7201], ["Nb", 0.5614, 0.5987, 0.8321], ["Nb", 0.8461, 0.7756, 0.8603], ["O", 0.1798, 0.3608, 0.5796], ["O", 0.375, 0.687, 0.9654], ["Nb", 0.2034, 0.9577, 0.8879], ["O", 0.5305, 0.7131, 0.8087], ["O", 0.0806, 0.8495, 0.9158], ["Nb", 0.8214, 0.4077, 0.8675], ["O", 0.359, 0.1638, 0.5789], ["O", 0.0039, 0.5388, 0.9683], ["O", 0.233, 0.0947, 0.6282], ["O", 0.6299, 0.6645, 0.8662], ["O", 0.8343, 0.0499, 0.9209], ["O", 0.5181, 0.504, 0.5783], ["O", 0.7639, 0.0176, 0.8094], ["Nb", 0.7192, 0.0181, 0.8902], ["O", 0.54, 0.3617, 0.6779], ["O", 0.4488, 0.9065, 0.8042], ["Nb", 0.1169, 0.4368, 0.906], ["O", 0.1522, 0.6349, 0.9214], ["Nb", 0.6961, 0.4484, 0.7005], ["Nb", 0.8221, 0.2351, 0.6793], ["O", 0.2796, 0.8719, 0.8638], ["Nb", 0.9906, 0.1836, 0.9432], ["O", 0.7085, 0.8221, 0.7638], ["O", 0.7974, 0.7416, 0.8259], ["O", 0.4946, 0.1595, 0.6289], ["O", 0.6535, 0.3373, 0.9674], ["O", 0.0424, 0.4815, 0.6258], ["O", 0.7717, 0.4631, 0.6247], ["Nb", 0.6259, 0.9072, 0.7889], ["O", 0.9975, 0.0303, 0.9663], ["O", 0.811, 0.9386, 0.8714], ["O", 0.5981, 0.2576, 0.7801], ["O", 0.816, 0.6602, 0.579], ["Nb", 0.1986, 0.494, 0.6077], ["O", 0.1638, 0.3236, 0.6306], ["O", 0.583, 0.9872, 0.857], ["Nb", 0.0953, 0.1644, 0.6519], ["O", 0.7715, 0.2166, 0.8843], ["O", 0.4796, 0.9822, 0.5805], ["O", 0.3646, 0.6247, 0.6258]]}, "structure_after_r2scan": {"lattice_angstrom": [[9.228, 5.328, 0.0], [-9.228, 5.328, 0.0], [0.0, 0.0, 50.076]], "sites_fractional": [["Si", 0.9974, 0.4996, 0.5466], ["Si", 0.1664, 0.8348, 0.5471], ["Si", 0.993, 0.9962, 0.5485], ["Si", 0.1682, 0.334, 0.547], ["Si", 0.3316, 0.6623, 0.5474], ["Si", 0.3375, 0.164, 0.5472], ["Si", 0.5012, 0.4985, 0.5462], ["Si", 0.6633, 0.83, 0.546], ["Si", 0.4975, 0.9955, 0.547], ["Si", 0.667, 0.3349, 0.547], ["Si", 0.8307, 0.6663, 0.547], ["Si", 0.8323, 0.171, 0.5485], ["C", 0.1662, 0.6666, 0.5354], ["C", 0.3332, 0.9974, 0.5339], ["C", 0.1655, 0.1635, 0.5366], ["C", 0.334, 0.4987, 0.5344], ["C", 0.4972, 0.83, 0.5345], ["C", 0.5001, 0.3321, 0.5342], ["C", 0.6661, 0.6661, 0.5337], ["C", 0.8304, 0.0018, 0.5354], ["C", 0.6643, 0.1657, 0.5355], ["C", 0.8323, 0.501, 0.5341], ["C", 0.9984, 0.8329, 0.5353], ["C", 0.0003, 0.3332, 0.5348], ["Si", 0.1667, 0.6668, 0.4973], ["Si", 0.3334, 0.9994, 0.4968], ["Si", 0.1662, 0.1657, 0.4977], ["Si", 0.3336, 0.4999, 0.4969], ["Si", 0.4991, 0.8325, 0.4969], ["Si", 0.5001, 0.333, 0.4968], ["Si", 0.6666, 0.6664, 0.4966], ["Si", 0.8329, 0.0009, 0.4974], ["Si", 0.6661, 0.1663, 0.4973], ["Si", 0.8329, 0.5004, 0.4968], ["Si", 0.9996, 0.8332, 0.4973], ["Si", 0.9998, 0.3329, 0.4972], ["C", 0.1667, 0.5, 0.4845], ["C", 0.3333, 0.8333, 0.4845], ["C", 0.1667, 1.0, 0.4845], ["C", 0.3333, 0.3333, 0.4845], ["C", 0.5, 0.6667, 0.4845], ["C", 0.5, 0.1667, 0.4845], ["C", 0.6667, 0.5, 0.4845], ["C", 0.8333, 0.8333, 0.4845], ["C", 0.6667, 1.0, 0.4845], ["C", 0.8333, 0.3333, 0.4845], ["C", 0.0, 0.6667, 0.4845], ["C", 0.0, 0.1667, 0.4845], ["Si", 0.1667, 0.5, 0.4467], ["Si", 0.3333, 0.8333, 0.4467], ["Si", 0.1667, 1.0, 0.4467], ["Si", 0.3333, 0.3333, 0.4467], ["Si", 0.5, 0.6667, 0.4467], ["Si", 0.5, 0.1667, 0.4467], ["Si", 0.6667, 0.5, 0.4467], ["Si", 0.8333, 0.8333, 0.4467], ["Si", 0.6667, 1.0, 0.4467], ["Si", 0.8333, 0.3333, 0.4467], ["Si", 0.0, 0.6667, 0.4467], ["Si", 0.0, 0.1667, 0.4467], ["C", 0.1667, 0.6667, 0.4341], ["C", 0.3333, 0.0, 0.4341], ["C", 0.1667, 0.1667, 0.4341], ["C", 0.3333, 0.5, 0.4341], ["C", 0.5, 0.8333, 0.4341], ["C", 0.5, 0.3333, 0.4341], ["C", 0.6667, 0.6667, 0.4341], ["C", 0.8333, 0.0, 0.4341], ["C", 0.6667, 0.1667, 0.4341], ["C", 0.8333, 0.5, 0.4341], ["C", 0.0, 0.8333, 0.4341], ["C", 0.0, 0.3333, 0.4341], ["Si", 0.1667, 0.6667, 0.3964], ["Si", 0.3333, 0.0, 0.3964], ["Si", 0.1667, 0.1667, 0.3964], ["Si", 0.3333, 0.5, 0.3964], ["Si", 0.5, 0.8333, 0.3964], ["Si", 0.5, 0.3333, 0.3964], ["Si", 0.6667, 0.6667, 0.3964], ["Si", 0.8333, 0.0, 0.3964], ["Si", 0.6667, 0.1667, 0.3964], ["Si", 0.8333, 0.5, 0.3964], ["Si", 0.0, 0.8333, 0.3964], ["Si", 0.0, 0.3333, 0.3964], ["C", 1.0, 0.5, 0.3839], ["C", 0.1667, 0.8333, 0.3839], ["C", 0.0, 0.0, 0.3839], ["C", 0.1667, 0.3333, 0.3839], ["C", 0.3333, 0.6667, 0.3839], ["C", 0.3333, 0.1667, 0.3839], ["C", 0.5, 0.5, 0.3839], ["C", 0.6667, 0.8333, 0.3839], ["C", 0.5, 1.0, 0.3839], ["C", 0.6667, 0.3333, 0.3839], ["C", 0.8333, 0.6667, 0.3839], ["C", 0.8333, 0.1667, 0.3839], ["Si", 1.0, 0.5, 0.3461], ["Si", 0.1667, 0.8333, 0.3461], ["Si", 0.0, 0.0, 0.3461], ["Si", 0.1667, 0.3333, 0.3461], ["Si", 0.3333, 0.6667, 0.3461], ["Si", 0.3333, 0.1667, 0.3461], ["Si", 0.5, 0.5, 0.3461], ["Si", 0.6667, 0.8333, 0.3461], ["Si", 0.5, 1.0, 0.3461], ["Si", 0.6667, 0.3333, 0.3461], ["Si", 0.8333, 0.6667, 0.3461], ["Si", 0.8333, 0.1667, 0.3461], ["C", 0.1667, 0.6667, 0.3335], ["C", 0.3333, 0.0, 0.3335], ["C", 0.1667, 0.1667, 0.3335], ["C", 0.3333, 0.5, 0.3335], ["C", 0.5, 0.8333, 0.3335], ["C", 0.5, 0.3333, 0.3335], ["C", 0.6667, 0.6667, 0.3335], ["C", 0.8333, 0.0, 0.3335], ["C", 0.6667, 0.1667, 0.3335], ["C", 0.8333, 0.5, 0.3335], ["C", 0.0, 0.8333, 0.3335], ["C", 0.0, 0.3333, 0.3335], ["H", 0.1667, 0.6667, 0.3122], ["H", 0.3333, 0.0, 0.3122], ["H", 0.1667, 0.1667, 0.3122], ["H", 0.3333, 0.5, 0.3122], ["H", 0.5, 0.8333, 0.3122], ["H", 0.5, 0.3333, 0.3122], ["H", 0.6667, 0.6667, 0.3122], ["H", 0.8333, 0.0, 0.3122], ["H", 0.6667, 0.1667, 0.3122], ["H", 0.8333, 0.5, 0.3122], ["H", 0.0, 0.8333, 0.3122], ["H", 0.0, 0.3333, 0.3122], ["Si", 0.0015, 0.5016, 0.0005], ["Si", 0.1665, 0.8301, 0.9992], ["Si", 0.0024, 0.0015, 0.9994], ["Si", 0.1646, 0.3315, 0.9995], ["Si", 0.3371, 0.666, 0.9984], ["Si", 0.3314, 0.1653, 0.0005], ["Si", 0.4985, 0.4993, 0.9988], ["Si", 0.669, 0.8355, 0.007], ["Si", 0.503, 0.006, 0.9997], ["Si", 0.6662, 0.3338, 0.0004], ["Si", 0.8356, 0.6649, 0.9994], ["Si", 0.8339, 0.1686, 0.0002], ["C", 0.1715, 0.6673, 0.0123], ["C", 0.333, 0.9986, 0.0122], ["C", 0.1669, 0.1664, 0.0127], ["C", 0.3335, 0.4992, 0.0117], ["C", 0.5012, 0.8364, 0.0119], ["C", 0.4987, 0.334, 0.0124], ["C", 0.6674, 0.6663, 0.012], ["C", 0.8358, 0.0014, 0.0131], ["C", 0.668, 0.1684, 0.0128], ["C", 0.8331, 0.4997, 0.013], ["C", 0.0003, 0.8333, 0.0117], ["C", 0.0002, 0.3342, 0.0127], ["Si", 0.1677, 0.6664, 0.0498], ["Si", 0.333, 0.9997, 0.0499], ["Si", 0.167, 0.1665, 0.0501], ["Si", 0.3325, 0.499, 0.0496], ["Si", 0.4993, 0.834, 0.0507], ["Si", 0.499, 0.3333, 0.05], ["Si", 0.6669, 0.6659, 0.0507], ["Si", 0.8344, 0.0007, 0.051], ["Si", 0.6671, 0.1676, 0.0502], ["Si", 0.8335, 0.4997, 0.0502], ["Si", 0.0004, 0.8333, 0.0497], ["Si", 1.0, 0.3339, 0.0501], ["C", 0.1667, 0.5, 0.0627], ["C", 0.3333, 0.8333, 0.0627], ["C", 0.1667, 1.0, 0.0627], ["C", 0.3333, 0.3333, 0.0627], ["C", 0.5, 0.6667, 0.0627], ["C", 0.5, 0.1667, 0.0627], ["C", 0.6667, 0.5, 0.0627], ["C", 0.8333, 0.8333, 0.0627], ["C", 0.6667, 1.0, 0.0627], ["C", 0.8333, 0.3333, 0.0627], ["C", 0.0, 0.6667, 0.0627], ["C", 0.0, 0.1667, 0.0627], ["Si", 0.1667, 0.5, 0.1006], ["Si", 0.3333, 0.8333, 0.1006], ["Si", 0.1667, 1.0, 0.1006], ["Si", 0.3333, 0.3333, 0.1006], ["Si", 0.5, 0.6667, 0.1006], ["Si", 0.5, 0.1667, 0.1006], ["Si", 0.6667, 0.5, 0.1006], ["Si", 0.8333, 0.8333, 0.1006], ["Si", 0.6667, 1.0, 0.1006], ["Si", 0.8333, 0.3333, 0.1006], ["Si", 0.0, 0.6667, 0.1006], ["Si", 0.0, 0.1667, 0.1006], ["C", 0.1667, 0.6667, 0.1132], ["C", 0.3333, 0.0, 0.1132], ["C", 0.1667, 0.1667, 0.1132], ["C", 0.3333, 0.5, 0.1132], ["C", 0.5, 0.8333, 0.1132], ["C", 0.5, 0.3333, 0.1132], ["C", 0.6667, 0.6667, 0.1132], ["C", 0.8333, 0.0, 0.1132], ["C", 0.6667, 0.1667, 0.1132], ["C", 0.8333, 0.5, 0.1132], ["C", 0.0, 0.8333, 0.1132], ["C", 0.0, 0.3333, 0.1132], ["Si", 0.1667, 0.6667, 0.1509], ["Si", 0.3333, 0.0, 0.1509], ["Si", 0.1667, 0.1667, 0.1509], ["Si", 0.3333, 0.5, 0.1509], ["Si", 0.5, 0.8333, 0.1509], ["Si", 0.5, 0.3333, 0.1509], ["Si", 0.6667, 0.6667, 0.1509], ["Si", 0.8333, 0.0, 0.1509], ["Si", 0.6667, 0.1667, 0.1509], ["Si", 0.8333, 0.5, 0.1509], ["Si", 0.0, 0.8333, 0.1509], ["Si", 0.0, 0.3333, 0.1509], ["C", 1.0, 0.5, 0.1633], ["C", 0.1667, 0.8333, 0.1633], ["C", 0.0, 0.0, 0.1633], ["C", 0.1667, 0.3333, 0.1633], ["C", 0.3333, 0.6667, 0.1633], ["C", 0.3333, 0.1667, 0.1633], ["C", 0.5, 0.5, 0.1633], ["C", 0.6667, 0.8333, 0.1633], ["C", 0.5, 1.0, 0.1633], ["C", 0.6667, 0.3333, 0.1633], ["C", 0.8333, 0.6667, 0.1633], ["C", 0.8333, 0.1667, 0.1633], ["Si", 1.0, 0.5, 0.2011], ["Si", 0.1667, 0.8333, 0.2011], ["Si", 0.0, 0.0, 0.2011], ["Si", 0.1667, 0.3333, 0.2011], ["Si", 0.3333, 0.6667, 0.2011], ["Si", 0.3333, 0.1667, 0.2011], ["Si", 0.5, 0.5, 0.2011], ["Si", 0.6667, 0.8333, 0.2011], ["Si", 0.5, 1.0, 0.2011], ["Si", 0.6667, 0.3333, 0.2011], ["Si", 0.8333, 0.6667, 0.2011], ["Si", 0.8333, 0.1667, 0.2011], ["C", 0.1667, 0.6667, 0.2137], ["C", 0.3333, 0.0, 0.2137], ["C", 0.1667, 0.1667, 0.2137], ["C", 0.3333, 0.5, 0.2137], ["C", 0.5, 0.8333, 0.2137], ["C", 0.5, 0.3333, 0.2137], ["C", 0.6667, 0.6667, 0.2137], ["C", 0.8333, 0.0, 0.2137], ["C", 0.6667, 0.1667, 0.2137], ["C", 0.8333, 0.5, 0.2137], ["C", 0.0, 0.8333, 0.2137], ["C", 0.0, 0.3333, 0.2137], ["H", 0.1667, 0.6667, 0.2351], ["H", 0.3333, 0.0, 0.2351], ["H", 0.1667, 0.1667, 0.2351], ["H", 0.3333, 0.5, 0.2351], ["H", 0.5, 0.8333, 0.2351], ["H", 0.5, 0.3333, 0.2351], ["H", 0.6667, 0.6667, 0.2351], ["H", 0.8333, 0.0, 0.2351], ["H", 0.6667, 0.1667, 0.2351], ["H", 0.8333, 0.5, 0.2351], ["H", 0.0, 0.8333, 0.2351], ["H", 0.0, 0.3333, 0.2351], ["O", 0.4522, 0.055, 0.8321], ["O", 0.1562, 0.8148, 0.9669], ["Nb", 0.6758, 0.4929, 0.9403], ["O", 0.635, 0.6161, 0.9219], ["Nb", 0.8169, 0.8566, 0.6079], ["Hf", 0.4502, 0.2135, 0.8527], ["O", 0.8575, 0.5246, 0.8679], ["Nb", 0.4331, 0.8778, 0.8408], ["O", 0.8523, 0.2392, 0.6372], ["O", 0.5152, 0.4498, 0.7514], ["O", 0.0417, 0.8293, 0.8623], ["Nb", 0.3249, 0.9902, 0.6033], ["O", 0.5634, 0.8302, 0.9144], ["O", 0.608, 0.3608, 0.8208], ["O", 0.3253, 0.5193, 0.9108], ["O", 0.3528, 0.8588, 0.6236], ["O", 0.6204, 0.9504, 0.7588], ["O", 0.8158, 0.2922, 0.8288], ["O", 0.6966, 0.914, 0.6238], ["O", 0.6825, 0.3533, 0.5799], ["Nb", 0.4272, 0.2264, 0.6469], ["O", 0.5158, 0.5147, 0.9662], ["O", 0.6243, 0.2678, 0.8733], ["O", 0.7167, 0.6689, 0.6245], ["O", 0.8566, 0.2755, 0.7718], ["O", 0.3359, 0.6535, 0.5804], ["O", 0.6391, 0.0494, 0.6737], ["O", 0.3579, 0.0029, 0.9185], ["O", 0.539, 0.3109, 0.9236], ["Hf", 0.4695, 0.6448, 0.9351], ["O", 0.3883, 0.3544, 0.8406], ["O", 0.7818, 0.4977, 0.777], ["Hf", 0.4927, 0.8102, 0.607], ["O", 0.9623, 0.3285, 0.9296], ["O", 0.8286, 0.649, 0.967], ["O", 0.9835, 0.4936, 0.5788], ["O", 0.9642, 0.9407, 0.634], ["O", 0.6359, 0.2474, 0.7282], ["Nb", 0.6593, 0.5013, 0.6038], ["O", 0.9605, 0.9769, 0.5807], ["O", 0.5068, 0.0226, 0.9671], ["O", 0.1786, 0.854, 0.58], ["O", 0.2811, 0.0872, 0.8753], ["O", 0.1237, 0.2406, 0.9143], ["O", 0.3308, 0.156, 0.9673], ["O", 0.8335, 0.1964, 0.5812], ["O", 0.8418, 0.3696, 0.6853], ["O", 0.4864, 0.3906, 0.6267], ["O", 0.8374, 0.1563, 0.9683], ["O", 0.8469, 0.5314, 0.9239], ["Nb", 0.8713, 0.3536, 0.6063], ["O", 0.7643, 0.5661, 0.7175], ["O", 0.1506, 0.3165, 0.9674], ["Nb", 0.4561, 0.1351, 0.9437], ["O", 0.2556, 0.1522, 0.6732], ["O", 0.6524, 0.818, 0.5787], ["Nb", 0.6953, 0.5763, 0.7533], ["O", 0.0299, 0.4052, 0.8738], ["Nb", 0.7333, 0.3235, 0.7956], ["Nb", 0.7208, 0.1439, 0.7478], ["O", 0.9646, 0.116, 0.6747], ["Nb", 0.0347, 0.6613, 0.941], ["O", 0.8194, 0.1534, 0.7174], ["Nb", 0.5623, 0.5141, 0.8291], ["Nb", 0.8368, 0.6854, 0.8601], ["O", 0.1793, 0.3499, 0.5796], ["O", 0.3679, 0.6761, 0.9665], ["Nb", 0.1944, 0.8964, 0.887], ["O", 0.5287, 0.6164, 0.8033], ["O", 0.0677, 0.8215, 0.9161], ["Nb", 0.8201, 0.3189, 0.8653], ["O", 0.3601, 0.152, 0.579], ["O", 0.0041, 0.5199, 0.9684], ["O", 0.2437, 0.0684, 0.6275], ["O", 0.6191, 0.5801, 0.8638], ["O", 0.8508, 0.0148, 0.9218], ["O", 0.5159, 0.4956, 0.5788], ["O", 0.7433, 0.9318, 0.809], ["Nb", 0.7251, 0.9416, 0.8923], ["O", 0.5469, 0.3221, 0.6777], ["O", 0.4338, 0.7995, 0.8076], ["Nb", 0.1171, 0.4148, 0.9066], ["O", 0.1423, 0.6126, 0.9199], ["Nb", 0.6967, 0.3835, 0.7017], ["Nb", 0.8187, 0.1767, 0.6747], ["O", 0.2838, 0.805, 0.8675], ["Nb", 0.9904, 0.1653, 0.9441], ["O", 0.7117, 0.7519, 0.763], ["O", 0.7931, 0.657, 0.8251], ["O", 0.5088, 0.1434, 0.628], ["O", 0.6498, 0.33, 0.9679], ["O", 0.0812, 0.4726, 0.6212], ["O", 0.7844, 0.449, 0.6238], ["Nb", 0.6096, 0.8191, 0.7878], ["O", 0.9986, 0.0182, 0.9673], ["O", 0.8072, 0.8444, 0.8769], ["O", 0.5893, 0.1748, 0.7789], ["O", 0.8145, 0.6666, 0.58], ["Nb", 0.2396, 0.4659, 0.6112], ["O", 0.184, 0.2939, 0.6336], ["O", 0.5832, 0.8961, 0.8597], ["Nb", 0.1011, 0.1172, 0.6515], ["O", 0.7862, 0.1406, 0.8806], ["O", 0.4852, 0.9736, 0.5801], ["O", 0.4037, 0.6189, 0.6267]]}, "definitions": "The barrier for holes is the channel's valence edge less the insulator's, and that for electrons is the insulator's conduction edge less the channel's. By our own rule, the glass's valence edge passes over one filled level for every 20 anions, which in oxides usually puts it 0.2 to 0.7 eV under the highest, and with nitrogen can put it further. Its conduction edge passes over up to as many empty levels that are spread over fewer than ten atoms.", "run_times": ["r²SCAN and HSE06 on the channel's crystal (8 atoms): 8 s on 16 vCPUs (Intel Xeon).", "melt, quench and vibrations of the glass with PET-MAD, 6 runs (100 atoms): 1,700 to 2,120 s each on 4 vCPUs (AMD EPYC).", "r²SCAN relaxation of the glass in the DFT code, 6 runs (100 atoms): 446 to 1,122 s each on 16 vCPUs (AMD EPYC, Intel Xeon).", "levels of the glass in the DFT code, once with HSE06 and twice with dielectric-dependent PBE0, 6 runs (100 atoms): 338 to 763 s each on 16 vCPUs (AMD EPYC, Intel Xeon).", "melt and quench of the insulator on the channel with PET-MAD, 10 runs (273 atoms): 1,154 to 2,070 s each on 16 vCPUs (AMD EPYC).", "r²SCAN relaxation of the stack in the DFT code, 10 runs (369 atoms): 329 to 672 s each on 16 vCPUs (AMD EPYC, Intel Xeon)."]}